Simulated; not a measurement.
{"formula": "SrRu1.5As0.5O6", "space_group": "P-31m", "property": "random alloy", "of": {"alloy": "Sr(Ru1-xAsx)2O6", "x": 0.25}, "method": {"name": "r²SCAN on a special quasirandom cell of 72 atoms, at 0 K and without the entropy of mixing; the gap is HSE06's without spin–orbit coupling, from that cell's highest filled level to its lowest empty one", "program": "The DFT code, and icet 4.0 for the arrangement", "known_error": "In our one test on a magnet of a 4d or 5d metal HSE06's gap was about 2 eV wider than the measured one, and in 44 magnetic insulators of 3d metals it missed by 0.7 eV on average."}, "notes": ["The gap is that of one small arrangement, whose outermost levels may lie on a few atoms, so it can differ in a larger cell.", "In our tests two codes' mixing energies differed by up to 1.3 meV per atom, which here would be 0.03 eV in the interaction parameter.", "Without a U, r²SCAN's gap in a compound with moments on an open d shell can be several times too narrow, or missing.", "r²SCAN can choose the wrong magnetic order for an end member, or give one to a crystal that really has none.", "Spin–orbit coupling is left out, though it is strong on Ru, and can change or remove the moments, and with them the order and any gap.", "The cell holds only 4 As atoms, so it is a rough stand-in for a random alloy.", "The distances are means over each shared site's 6 nearest atoms.", "Our list of phases has no other structure of this formula, so none was compared."], "values": {"band_gap_eV": 2.07, "mixing_energy_meV_per_atom": 8.2, "interaction_parameter_eV_per_shared_site": 0.197, "formation_energy_eV_per_atom": -1.724, "net_spin_moment_μB_per_atom": 0.0, "mean_sizes_of_spin_moments_in_atomic_spheres_μB": {"Ru": 1.42}, "density_g_per_cm3": 5.11, "volume_Å3_per_atom": 13.47, "volume_above_vegards_law_percent": 0.2, "mean_nearest_neighbour_distances_Å": {"Ru–O": 1.94, "As–O": 1.85}}, "structure": {"cell": {"a": 5.124, "c": 5.331}, "sites": [["Sr", "1a", 0, 0, 0], [{"Ru": 0.75, "As": 0.25}, "2d", "1/3", "2/3", 0.5], ["O", "6k", 0.3787, 0, 0.3027]], "relaxed_in": "r²SCAN", "starting_structure": "one between the relaxed SrRu2O6 and SrAs2O6, both begun in the structure of SrRu2O6, which is a calculated one from the Materials Project"}, "ground_state": {"method": "r²SCAN", "program": "dft", "energy_above_hull_meV_per_atom": 8}, "notes_on_the_results": {"notes": ["The cell's spins were started in the antiferromagnetic order that was found for SrRu2O6. No other start was tried, so a lower state may exist, and a real alloy's spins may be disordered. The mixing energy is taken from each end member's own lowest state, which for SrAs2O6 has no moments.", "The search for the arrangement kept half of the As atoms on the sites of each direction of spin, as a random alloy has them on average.", "The structure is the supercell's average, in SrRu2O6's symmetry, and the atoms lie up to 0.15 Å from its sites. A learned potential took the relaxation's first steps, and DFT finished it.", "The formation energy is relative to fcc Sr (ferromagnetic in r²SCAN, unlike the real metal; the moments lower it by about 8 meV per atom), black As (not its usual form), hcp Ru and O₂ molecules."]}, "run_times": {"this_property": ["r²SCAN single point, 15 runs: from 5 s (9 atoms, 81 k-points, spin-polarised) to 39 s (18 atoms, 96 k-points, spin-polarised, light settings) on 4 vCPUs, summing to 2.9 min.", "r²SCAN single point, 3 runs (spin-polarised): from 8 s (18 atoms, 96 k-points, light settings) to 8.1 min (72 atoms, 48 k-points) on 16 vCPUs, summing to 8.4 min.", "r²SCAN relaxation, 2 runs (spin-polarised): 9 s (9 atoms, 392 k-points, 7 steps) and 3.7 min (72 atoms, 18 k-points, 6 steps) on 16 vCPUs.", "r²SCAN relaxation, 6 runs: from 5 s (9 atoms, 4×4×4 k-mesh, 2 steps) to 27 s (18 atoms, 48 k-points, spin-polarised, 6 steps) on 4 vCPUs, summing to 84 s.", "r²SCAN single point with band energies, 6 runs: from 6 s (9 atoms, 96 k-points, bands at 36 k-points) to 36 s (18 atoms, 196 k-points, bands at 36 k-points, spin-polarised) on 4 vCPUs, summing to 2.0 min.", "r²SCAN single point with band energies, 2 runs (72 atoms, 48 k-points, spin-polarised): 4.3 min (bands at 26 k-points) and 18 min (bands at 129 k-points) on 16 vCPUs (Intel Xeon).", "The learned potential PET-MAD, first guess at the structure, which DFT may not use (9 atoms): 11 s on 4 vCPUs (AMD EPYC).", "The learned potential PET-OMat, relaxations of the shaken end members, with the choice of their supercell (72 atoms): 44 s on 4 vCPUs (AMD EPYC).", "icet and the learned potential PET-OMat, search for a special quasirandom structure, and its relaxation to start DFT from, 2 runs (72 atoms): 51 to 57 s each on 4 vCPUs (AMD EPYC).", "HSE06 single point with band energies (72 atoms, 8 k-points, bands at 1 k-point, spin-polarised): 3.4 min on 32 vCPUs (Intel Xeon).", "Together these used 12 vCPU-hours.", "Its runs, timed or not, include those on its pure end members."]}}